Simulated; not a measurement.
{"formula": "Sr3YSn12", "space_group": "P4/mmm", "property": "optical response and colour of a metal", "method": {"name": "r²SCAN", "program": "dft", "known_error": "In our tests on 21 metals, its reflectance near 633 nm missed the measured one by 4 percentage points in the median, but by 19 to 28 in copper, TiN and AuAl₂, and in an earlier test by 38 in VN."}, "notes": ["The spectrum is that of independent particles, without local fields or spin–orbit coupling. The free electrons' damping isn't calculated, but taken as 0.1 eV. The transitions between bands are smeared by 0.1 eV, and their lifetimes, which would smooth peaks and dips, are left out.", "A reflectance is a flat surface's at normal incidence, and the colour is that of its mirror reflection in daylight. They and ε are means over polarisations. The film is free-standing and has that mean ε, and the sunlight is AM1.5G. The sphere is far smaller than the wavelength, and a value for a range is a mean over photon energy.", "The lowest plasmon is taken as the first energy at which ε₁ rises through zero with an ε₂ under 2, or under 5 if that zero is sharp. The strongest peak of energy loss can lie far higher. Over 8 eV ε₁ often grazes zero, so the plasmon can be many eV wide, and another zero could have counted. Its energy hasn't been tested against measurement.", "The remaining notes are on the crystal's structure and ground state.", "r²SCAN puts grey tin, the reference for Sn, about 0.1 eV per atom too far below white tin, the metal (against the real difference in Mehl et al., arXiv:2010.07168). So a metal's formation energy can be about 0.1 eV too high for each Sn atom, as our fit to measured intermetallics also finds, with a wide scatter. That changes its energy above the hull only where elemental Sn is a competing phase."], "values": {"unscreened_plasma_energy_of_free_electrons_eV": 4.98, "least_unscreened_plasma_energy_over_polarisations_eV": 4.86, "polarisation_of_plasmon_and_onset": "none, as they are those of the mean ε", "lowest_plasmon_eV": 13.12, "interband_onset_eV": null, "reflectance_percent": {"450 nm": 75, "550 nm": 82, "633 nm": 82, "650 nm": 82}, "permittivity_at_633_nm": {"ε1": -28, "ε2": 20}, "interband_ε2": {"0.5 eV": 129, "0.75 eV": 99, "1 eV": 80, "1.25 eV": 51, "1.5 eV": 38, "2 eV": 19, "3 eV": 7.8, "5 eV": 5.2}, "plasmonic_quality_−ε1/ε2_at_633_nm": 1.4, "colour_CIELAB": {"L*": 92, "a*": -1, "b*": 4, "C*": 4}, "sunlight_absorbed_by_an_opaque_piece_percent": 20, "daylight_through_a_10_nm_film_percent": 19, "width_of_hyperbolic_range_eV": 0.0, "absorption_of_a_small_sphere_in_water_um2_per_um3": {"400 to 700 nm": 11, "700 to 1350 nm": 2.0}, "mean_interband_ε2_from_800_to_2500_nm": 75}, "structure": {"cell": {"a": 4.812, "c": 19.177}, "sites": [["Sr", "1a", 0, 0, 0], ["Sr", "2g", 0, 0, 0.255], ["Y", "1b", 0, 0, 0.5], ["Sn", "1c", 0.5, 0.5, 0], ["Sn", "1d", 0.5, 0.5, 0.5], ["Sn", "2h", 0.5, 0.5, 0.2506], ["Sn", "4i", 0, 0.5, 0.1267], ["Sn", "4i", 0, 0.5, 0.3808]], "relaxed_in": "r²SCAN", "starting_structure": "a calculated one from the Alexandria database"}, "ground_state": {"method": "r²SCAN", "program": "dft", "energy_above_hull_meV_per_atom": 78, "magnetic_order": "none"}, "notes_on_the_results": {"notes": ["The free electrons' plasma energy is 4.98 eV (5.0 across c and 4.9 along c). With the transitions between bands, the lowest plasmon lies at 13.12 eV, where the mean ε₁ rises through zero and ε₂, with the free electrons' part, is 0.21.", "The mean ε₂ of the transitions between bands is already over 1 at 0.3 eV, the lowest energy that is looked at, so no onset is given. A clear window, in which it stays under 1 just above the plasmon, is looked for only where the plasmon lies under 5 eV.", "The absorption of a small sphere of it in water has no strong, clear peak between 0.5 and 5 eV, but rises to 102 μm² per μm³ by 5 eV. The sphere's plasmon needs ε₁ near −3.5 and a small ε₂."]}, "run_times": {"this_property": ["r²SCAN single point with independent-particle optics (16 atoms, 243 k-points, 247 bands, k·p interpolation between the k-points): 70 s on 16 vCPUs (AMD EPYC)."]}}